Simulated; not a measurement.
{"formula": "TiVGaC", "space_group": "P6_3/mmc", "property": "random alloy", "of": {"alloy": "(Ti1-xVx)2GaC", "x": 0.5}, "method": {"name": "r²SCAN on a special quasirandom cell of 64 atoms, at 0 K and without the entropy of mixing", "program": "The DFT code, and icet 4.0 for the arrangement", "known_error": "We have no test on such alloys, and in our tests on eight alloys of two metals, the mixing energy missed the measured or fitted one by 17 meV per atom on average, and by 48 in Cu–Au."}, "notes": ["Neither end member was found to have moments, and the cell was calculated without spin.", "The distances are means over each shared site's 3 nearest atoms.", "Our list of phases has no other structure of this formula, so none was compared."], "values": {"mixing_energy_meV_per_atom": -0.6, "interaction_parameter_eV_per_shared_site": -0.005, "formation_energy_eV_per_atom": -0.72, "density_g_per_cm3": 5.95, "volume_Å3_per_atom": 12.59, "volume_above_vegards_law_percent": -0.6, "mean_nearest_neighbour_distances_Å": {"Ti–C": 2.09, "V–C": 2.03}}, "structure": {"cell": {"a": 2.982, "c": 13.081}, "sites": [[{"Ti": 0.5, "V": 0.5}, "4f", "1/3", "2/3", 0.5865], ["Ga", "2c", "1/3", "2/3", 0.25], ["C", "2a", 0, 0, 0]], "relaxed_in": "r²SCAN", "starting_structure": "one between the relaxed Ti2GaC and V2GaC, both begun in the structure of Ti2GaC, which is a calculated one from the Materials Project"}, "ground_state": {"method": "r²SCAN", "program": "dft", "energy_above_hull_meV_per_atom": 0}, "notes_on_the_results": {"notes": ["The mixing energy takes the end members on the cell's own k-points, and would be −0.5 meV per atom with them on their usual meshes. In our tests on small cells of metals, the k-points left errors of up to 4 meV per atom in the mixing energy.", "The structure is the supercell's average, in Ti2GaC's symmetry, and the atoms lie up to 0.15 Å from its sites. A learned potential took the relaxation's first steps, and DFT finished it.", "The formation energy is relative to bcc V, ω-Ti (lower in r²SCAN than its usual form), α-Ga and graphite."]}, "run_times": {"this_property": ["r²SCAN single point, 14 runs (8 atoms): from 5 s (432 k-points, light settings) to 15 s (432 k-points, spin-polarised, light settings) on 4 vCPUs, summing to 2.3 min.", "r²SCAN single point, 5 runs: from 8 s (16 atoms, 216 k-points, spin-polarised, light settings) to 3.6 min (64 atoms, 120 k-points) on 16 vCPUs (AMD EPYC), summing to 4.5 min.", "r²SCAN relaxation, 2 runs (8 atoms, 6 steps): 11 s (507 k-points) and 17 s (432 k-points) on 4 vCPUs.", "r²SCAN relaxation, 2 runs: 10 s (8 atoms, 1,156 k-points, 4 steps) and 2.8 min (64 atoms, 60 k-points, 5 steps) on 16 vCPUs (AMD EPYC).", "r²SCAN single point with band energies, 2 runs (8 atoms): 13 s (507 k-points, bands at 164 k-points) and 14 s (588 k-points, bands at 216 k-points) on 4 vCPUs.", "The learned potential PET-OMat, first guess at the structure, which DFT may not use (8 atoms): 11 s on 4 vCPUs (AMD EPYC).", "The learned potential PET-MAD, relaxations of the shaken end members, with the choice of their supercell (64 atoms): 42 s on 4 vCPUs (AMD EPYC).", "icet and the learned potential PET-MAD, search for a special quasirandom structure, and its relaxation to start DFT from (64 atoms): 46 s on 4 vCPUs (AMD EPYC).", "Together these used 2.3 vCPU-hours.", "Its runs, timed or not, include those on its pure end members."]}}